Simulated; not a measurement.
{"formula": "C20H14I2N4O2", "space_group": "P-1", "property": "orbital make-up of the electronic states", "method": {"name": "r²SCAN+rVV10, with Löwdin's projections of the states", "program": "our DFT code", "known_error": "In our tests on 61 crystals, our DFT code and VASP agreed within 0.05 eV on a centre and 1 point on a share nine times in ten, but another choice of orbitals often changes a share by 10 to 60% of itself, and typically moves a centre by 0.1 eV, or by 0.3 for an early metal's d and 0.7 for a metal's p."}, "notes": ["Our DFT code projects the states on free atoms' orbitals, made orthogonal by Löwdin's method, and our own script averages over energy, so counts and shares are approximate.", "A shell's centre is the mean energy of the middle 80% of its filled states, over all its element's atoms, and its marks are the means around their 10% and 90% points. Its count includes its share of the bonds, so a formally empty shell has one too.", "Energies are from the valence-band top, and states are counted down to −12 eV. A shell may have gaps between its marks, so its centre is a mean and needn't be a level. Weight in a distant band can pull a mark far out, and the centre too.", "The shares of the highest filled and the lowest empty state are means over any states that are degenerate with them. Those within 0.3 eV can differ, since a flatter band nearby can outweigh that state.", "The rest of the states lies in shells that aren't named, such as most elements' outer s, or in no orbital, as between the atoms.", "These states are calculated without spin–orbit coupling, which would split I 5p.", "The remaining notes are on the crystal's structure and ground state.", "In a crystal of molecules, the gap in r²SCAN+rVV10 was typically 35 to 45% narrower than by G₀W₀ in our tests."], "caution": "Some of these results are doubtful; see the notes after them.", "values": {"filled_shells": {"C 2p": {"electrons_per_atom": 2.7, "centre_eV": -4.98, "lower_mark_eV": -9.9, "upper_mark_eV": -1.2}, "H 1s": {"electrons_per_atom": 0.7, "centre_eV": -6.27, "lower_mark_eV": -10.4, "upper_mark_eV": -2.9}, "O 2p": {"electrons_per_atom": 4.7, "centre_eV": -3.33, "lower_mark_eV": -6.9, "upper_mark_eV": -0.6}, "N 2p": {"electrons_per_atom": 3.6, "centre_eV": -4.85, "lower_mark_eV": -10.1, "upper_mark_eV": -1.2}, "I 5p": {"electrons_per_atom": 4.7, "centre_eV": -2.49, "lower_mark_eV": -6.0, "upper_mark_eV": -0.5}}, "shares_within_0.3_eV_of_the_valence_band_top_percent": {"C 2p": 68, "I 5p": 29, "N 2p": 1, "O 2p": 1, "the rest": 1}, "shares_within_0.3_eV_of_the_conduction_band_bottom_percent": {"C 2p": 86, "I 5p": 6, "N 2p": 2, "H 1s": 1, "O 2p": 1, "the rest": 6}, "shares_of_the_highest_filled_state_percent": {"C 2p": 68, "I 5p": 30, "N 2p": 1, "the rest": 1}, "shares_of_the_lowest_empty_state_percent": {"C 2p": 85, "I 5p": 5, "N 2p": 2, "O 2p": 2, "H 1s": 1, "the rest": 6}}, "structure": {"cell": {"a": 4.984, "b": 9.81, "c": 10.52, "alpha": 97.94, "beta": 93.57, "gamma": 101.42}, "sites": [["C", "2i", 0.0354, 0.1044, 0.18], ["C", "2i", 0.0489, 0.4675, 0.5383], ["C", "2i", 0.0669, 0.653, 0.8897], ["C", "2i", 0.1388, 0.3547, 0.2073], ["C", "2i", 0.1654, 0.8934, 0.9165], ["C", "2i", 0.1618, 0.4023, 0.6248], ["C", "2i", 0.1927, 0.2312, 0.2443], ["C", "2i", 0.2674, 0.3441, 0.7045], ["C", "2i", 0.4119, 0.2386, 0.351], ["C", "2i", 0.4469, 0.9398, 0.5372], ["H", "2i", 0.0641, 0.0047, 0.2057], ["H", "2i", 0.1157, 0.5577, 0.9182], ["H", "2i", 0.1614, 0.0897, 0.4467], ["H", "2i", 0.2526, 0.4562, 0.2555], ["H", "2i", 0.2883, 0.9914, 0.9682], ["H", "2i", 0.4336, 0.3377, 0.4166], ["H", "2i", 0.3886, 0.7603, 0.6874], ["O", "2i", 0.2025, 0.9062, 0.5551], ["N", "2i", 0.2183, 0.7749, 0.9515], ["N", "2i", 0.3555, 0.1209, 0.4208], ["I", "2i", 0.466, 0.2739, 0.846]], "relaxed_in": "r²SCAN+rVV10", "starting_structure": "a measured one from the Crystallography Open Database"}, "ground_state": {"method": "r²SCAN+rVV10", "program": "our DFT code", "energy_above_hull_meV_per_atom": 407, "magnetic_order": "none"}, "notes_on_the_results": {"notes": ["What a shell has below the lowest energy that is counted, as in the 2s bands of N, O and F, is left out, so its count can be short. That limit may run through a band here, so the marks and centres of H 1s and N 2p may depend on it.", "The remaining notes are on the crystal's structure and ground state.", "Its volume ends 6% smaller than in the measured structure from which it began. The calculation leaves out thermal and zero-point expansion."]}, "run_times": {"this_property": ["Our DFT code, r²SCAN+rVV10 single point with density of states (42 atoms, 45 k-points, 432-point k-mesh for the density of states): 74 s on 16 vCPUs (AMD EPYC)."]}}